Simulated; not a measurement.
{"formula": "Rb2CuTaSe4", "space_group": "Fddd", "property": "relaxed structure and formation energy", "method": {"name": "r²SCAN+rVV10", "program": "dft", "known_error": "On compounds with a large volume per atom in our tests, it missed measured formation enthalpies by 0.06 eV per atom and volumes by 1.7% on average. Its competing phases and elements may have used any of our builds. Put on one zero, their energies agreed within 0.13 meV per atom in nine of ten, but about one magnetic run in fifty ended in another state."}, "notes": ["A learned potential took the relaxation's first steps, and DFT finished it. No distortion of lower symmetry was looked for, except any that an order of spins or orbitals brings, so the crystal may be unstable against one.", "The values with spin–orbit coupling rest on a further run, with no atom moved. All the others leave it out.", "The hull is built from a list of measured and predicted phases of these elements, in the same method. Most of those were relaxed by a learned potential and then loosely by DFT, which in a few left the potential's cell as it was.", "In our tests the cohesive energies of 22 transition metals missed by 0.4 eV per atom on average, and a compound carries its elements' errors in proportion.", "The formation energy is relative to bcc Rb, fcc Cu, bcc Ta and trigonal Se.", "r²SCAN+rVV10 puts Cu's and Ag's filled d levels too high, so such a compound's gap is typically 0.6 to 1.1 eV too narrow, and can close."], "values": {"formation_energy_eV_per_atom": -1.115, "energy_above_hull_meV_per_atom": 0, "cohesive_energy_eV_per_atom": 4.23, "band_gap_eV": 2.24, "gap_is_direct": false, "least_direct_gap_eV": 2.38, "density_g_per_cm3": 5.02, "volume_Å3_per_atom": 30.27, "magnetic_order": "none", "formation_energy_with_spin_orbit_eV_per_atom": -1.115, "band_gap_with_spin_orbit_eV": 2.2, "least_direct_gap_with_spin_orbit_eV": 2.35, "dimensions_of_bonding": 3, "is_polar": false, "nearest_neighbours_Å": {"Ta–Se": 2.41, "Cu–Se": 2.44, "Rb–Se": 3.53}, "neighbours": {"Rb": "8 Se at 3.53 to 3.73 Å", "Cu": "4 Se at 2.44 Å and 2 Ta at 2.87 Å [CuSe₄ tetrahedron]", "Ta": "4 Se at 2.41 Å and 2 Cu at 2.87 Å [TaSe₄ tetrahedron]", "Se": "1 Ta at 2.41 Å, 1 Cu at 2.44 Å (Ta–Se–Cu 73°) and 4 Rb at 3.53 to 3.73 Å"}, "lowest_mixture_of_other_formulas": [{"formula": "Rb3Cu3Ta2Se8", "space_group": "C2/c", "share_of_atoms": 0.667, "formation_energy_eV_per_atom": -0.982, "structure_is_by_analogy": true}, {"formula": "Rb3TaSe4", "space_group": "Pnma", "share_of_atoms": 0.333, "formation_energy_eV_per_atom": -1.35, "structure_is_by_analogy": true}], "energy_above_that_mixture_meV_per_atom": -11}, "measured": ["Measured at an unlisted temperature: a = 5.782 Å, b = 13.924 Å and c = 24.653 Å (Zeitschrift für Naturforschung B 59, 1006, 2004; COD 7222724). The relaxed volume is 2.4% smaller. In the measured cell, the relaxed fractional coordinates put every atom within 0.03 Å of its measured place.", "Measured: volume 31.01 Å³/atom (diffraction)."], "structure": {"origin_choice": 2, "cell": {"a": 5.737, "b": 13.816, "c": 24.436}, "sites": [["Rb", "16g", 0.125, 0.125, 0.4457], ["Cu", "8a", 0.125, 0.125, 0.125], ["Ta", "8b", 0.125, 0.125, 0.625], ["Se", "32h", 0.1198, 0.2747, 0.9314]], "relaxed_in": "r²SCAN+rVV10", "before_relaxation": {"source": "a measured one from the Crystallography Open Database", "space_group": "Fddd", "origin_choice": 2, "cell": {"a": 5.782, "b": 13.924, "c": 24.653}, "sites": [["Rb", "16g", 0.125, 0.125, 0.4462], ["Cu", "8a", 0.125, 0.125, 0.125], ["Ta", "8b", 0.125, 0.125, 0.625], ["Se", "32h", 0.1162, 0.2751, 0.931]]}}, "notes_on_the_results": {"notes": ["Through its 4 Se, Cu shares edges with 2 Ta. Through its 4 Se, Ta shares edges with 2 Cu. That count leaves out Rb.", "No other structure of this formula was found to lie lower.", "The relaxed crystal is itself among the listed phases, one from the Materials Project, and the Materials Project or the COD lists a sample in its space group.", "No moments survive from a start with parallel spins.", "The band gap is indirect, from a point near k = (0.48, 0, 0) to a point near k = (0, 0, 0.44). The least direct gap lies at a point near k = (0.47, 0, 0). Here k is in the reciprocal axes of the conventional cell."]}, "run_times": {"relaxation_and_ground_state": ["r²SCAN+rVV10 single point, 2 runs (16 atoms, 20 k-points): 15 s and 23 s (spin-polarised) on 4 vCPUs (AMD EPYC).", "r²SCAN+rVV10 single point (16 atoms, 80 k-points): 12 s on 16 vCPUs (AMD EPYC).", "r²SCAN+rVV10 relaxation (16 atoms, 20 k-points, 6 steps): 18 s on 16 vCPUs (AMD EPYC).", "r²SCAN+rVV10 single point with band energies, 2 runs (16 atoms, 20 k-points): 13 s (bands at 27 k-points) and 17 s (bands at 64 k-points) on 16 vCPUs (AMD EPYC).", "r²SCAN+rVV10+SOC single point with band energies (16 atoms, 20 k-points, bands at 15 k-points): 29 s on 16 vCPUs (AMD EPYC).", "Together these used 26 vCPU-minutes."]}}